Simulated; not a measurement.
{"material": "amorphous Si₅₁Ca₄₉ oxynitride with 39% N", "nominal_atomic_percent": {"Ca": 21.65, "N": 21.77, "O": 34.05, "Si": 22.53}, "how_its_cells_were_made": "The learned potential PET-MAD-S 1.6 cooled 6 melts of about 101 atoms (starting temperature 3700 to 4200 K) at 81 to 93 K/ps, with its pressure corrected to DFT's, to 45% of their starting temperature, and then to 300 K in a few ps. VASP, in r²SCAN+rVV10 without spin, then relaxed each glass's atoms and volume at 0 K. Springs kept the hot anions from pairing. So fast a quench leaves more disorder than a real glass has, and the composition may really crystallise or unmix.", "cell": "Number 5 of 6. One cell's values scatter about the glass's.", "atoms_in_the_cell": {"Ca": 21, "N": 22, "O": 34, "Si": 23}, "structure": {"method": "A learned potential's quench, last relaxed in r²SCAN+rVV10 by our DFT code.", "cubic_cell_side_angstrom": 10.931, "positions_angstrom": {"Ca": [[4.83, 10.73, 0.9], [8.92, 0.31, 2.93], [3.49, 0.34, 7.78], [1.41, 4.75, 0.65], [5.99, 8.22, 5.7], [1.44, 6.34, 4.03], [0.91, 10.75, 0.05], [7.69, 5.95, 3.28], [8.89, 2.06, 8.06], [1.29, 2.26, 2.86], [10.87, 5.79, 8.32], [5.0, 5.79, 0.87], [5.06, 4.39, 5.26], [9.24, 8.39, 5.6], [3.82, 2.72, 10.23], [9.91, 7.41, 0.85], [6.48, 7.59, 8.78], [6.24, 0.56, 5.62], [1.91, 3.47, 6.75], [0.17, 0.45, 5.99], [7.1, 2.63, 1.57]], "N": [[8.96, 5.0, 1.59], [4.03, 9.78, 5.81], [1.52, 9.91, 7.4], [3.78, 9.09, 2.91], [1.81, 9.87, 4.65], [9.75, 10.41, 7.85], [9.2, 4.1, 4.23], [6.97, 5.32, 8.12], [7.07, 0.52, 7.94], [0.97, 8.29, 2.51], [4.28, 6.68, 4.73], [3.52, 3.29, 3.77], [4.62, 0.59, 9.68], [7.1, 10.16, 1.57], [7.82, 9.39, 9.81], [2.76, 8.89, 0.24], [3.43, 5.21, 7.03], [9.51, 0.35, 0.4], [1.93, 4.38, 9.3], [9.8, 2.4, 2.17], [0.66, 2.34, 10.89], [4.62, 5.16, 9.65]], "O": [[5.92, 7.56, 2.63], [10.21, 9.94, 4.2], [6.96, 4.71, 10.74], [3.32, 6.83, 2.15], [3.91, 0.67, 3.77], [8.42, 7.92, 2.45], [10.01, 6.59, 4.47], [1.0, 6.78, 0.1], [4.75, 7.52, 7.34], [10.55, 7.83, 7.39], [9.39, 5.78, 10.0], [2.16, 1.86, 8.63], [0.55, 8.85, 9.64], [5.74, 4.37, 2.59], [10.84, 3.11, 8.18], [0.65, 4.89, 5.67], [2.26, 7.56, 6.13], [2.56, 6.98, 9.01], [8.95, 3.07, 10.57], [1.87, 1.79, 5.17], [7.54, 8.85, 7.17], [4.89, 2.08, 1.53], [7.07, 6.11, 5.48], [6.04, 2.84, 9.09], [7.07, 1.03, 10.65], [0.94, 0.08, 2.37], [9.25, 1.77, 5.75], [7.37, 1.93, 3.92], [4.41, 2.02, 6.04], [7.31, 3.55, 6.04], [9.24, 5.21, 6.69], [7.09, 9.5, 4.18], [3.46, 4.14, 1.2], [0.52, 4.5, 2.73]], "Si": [[0.08, 9.24, 8.05], [6.12, 4.48, 9.25], [9.88, 4.02, 2.61], [7.96, 10.56, 0.1], [1.07, 2.87, 9.29], [3.19, 5.42, 8.74], [4.38, 3.41, 2.34], [8.33, 2.78, 4.92], [10.07, 5.19, 5.26], [8.64, 4.69, 10.9], [7.15, 8.89, 2.65], [8.09, 10.03, 8.23], [3.45, 1.94, 4.74], [2.52, 8.36, 1.82], [9.98, 2.0, 0.51], [1.82, 7.87, 10.18], [7.6, 5.11, 6.65], [6.13, 1.11, 9.26], [2.36, 9.2, 6.15], [3.45, 10.11, 4.24], [3.7, 6.74, 6.38], [0.68, 9.73, 3.37], [4.38, 7.5, 3.29]]}}, "density": {"method": "The volume that VASP's r²SCAN+rVV10 gave after the learned potential's quench.", "known_error": "It was 4% from the measured density (root mean square) in 45 oxide glasses and dense films.", "g_per_cm3": 2.97}, "thermal_conductivity": {"method": "Calculated by the harmonic theory of Allen and Feldman, in r²SCAN+rVV10 without spin, by our plane-wave PAW DFT code. That relaxed the cell's atoms again at its volume, to 0.003 eV/Å, and found its force constants by perturbation theory, at 500 eV and Γ. They were interpolated to 4×4×4 wavevectors, with the long-ranged forces of the Born charges. A mode's diffusivity sums its couplings to the others by the heat flux, and we gave that sum's delta function a Gaussian's standard deviation of 1.3 meV, which is four spacings of the lower half of the modes. The modes have Bose–Einstein statistics, and the structure is frozen at every temperature. Anharmonicity, the long free paths of sound waves, any electrons' heat and a film's interfaces are left out.", "known_error": "It usually reads low, and it failed its check on films. For about 55 bulk oxide glasses at room temperature, it gave a median 0.8 of the measured value, and 0.65 to 1.1 for eight in ten. About a quarter of those were measured as diffusivities, which we multiplied by our own heat capacities. For 19 oxide and nitride films the median was 0.8 too, but that range was 0.5 to 1.6, and it predicted the changes between one laboratory's films no better than assuming none. In–Zn and In–Ga–Zn oxides read 0.45 to 0.75, and no oxide of Hf or Zr could be checked. Other temperatures are nearly unchecked, and the cold values can be much lower still, as Si₃N₄'s was at 100 K.", "at_300_k_w_per_m_k": 0.895, "along_x_y_and_z_at_300_k_w_per_m_k": [0.856, 0.865, 0.963], "by_temperature_w_per_m_k": {"100 K": 0.463, "150 K": 0.64, "200 K": 0.757, "250 K": 0.837, "300 K": 0.895, "400 K": 0.97, "500 K": 1.01, "600 K": 1.04}}, "dielectric_response": {"method": "Perturbation theory in r²SCAN+rVV10 by our DFT code, on a shifted 2×2×2 mesh, with the ions' part from the harmonic modes at Γ. One soft mode can dominate that part in a cell.", "known_error": "These weren't themselves checked against measurements. In 356 oxide cells both constants were a median 2% above those of a method in VASP, whose static constant erred by about 25% against measured oxides. That one was 1.6 to 1.8 times too high for five of nine films with much La or Zr, and only 0.4 to 0.6 of the four highest measured constants, those of Nb₂O₅, SrTa₂O₆, LaLuO₃ and a bismuth borate.", "electronic_dielectric_constant": 3.33, "static_dielectric_constant": 12.5, "mean_born_charges_e": {"Ca": 2.38, "N": -2.32, "O": -1.99, "Si": 2.99}}, "run_times": ["r²SCAN+rVV10 relaxation, perturbation theory with a field and Allen–Feldman sums in our DFT code (100 atoms): 440 s on 16 vCPUs (AMD EPYC)."]}